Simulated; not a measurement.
{"formula": "La6OsCl10", "space_group": "P-1", "property": "spin–orbit splittings at the band edges", "method": {"name": "r²SCAN with spin–orbit coupling", "program": "dft", "known_error": "In our tests on 11 semiconductors with no atom heavier than tellurium, r²SCAN's split-off energies were typically 5% under the measured ones (in Carrier and Wei, arXiv:cond-mat/0403409), while its gaps are usually too narrow, and its spin splittings have had only one test against measurement (Sakano et al., arXiv:1205.3005)."}, "notes": ["The bands, and so the gap, were made self-consistent with spin–orbit coupling, with no atom moved.", "The crystal has an inversion, which with time reversal keeps every level twofold, so no band's spins are split.", "Coordinates of k are in the reciprocal axes of the conventional cell."], "caution": "The crystal's structure or ground state is in some doubt; see the notes after the results.", "values": {"r²SCAN_gap_without_the_coupling_eV": 0.23, "r²SCAN_gap_with_the_coupling_eV": 0.24, "valence_top_at": "near k = (0.29, −0.42, 0.08)", "conduction_bottom_at": "near k = (−0.08, 0.25, 0.33)", "valence_spin_splitting_meV": 0, "valence_spin_splitting_coefficient_α_eV_Å": 0, "conduction_spin_splitting_meV": 0, "conduction_spin_splitting_coefficient_α_eV_Å": 0}, "structure": {"cell": {"a": 7.439, "b": 9.485, "c": 9.232, "alpha": 120.12, "beta": 98.58, "gamma": 107.84}, "sites": [["La", "2i", -0.0162, 0.6257, 0.8198], ["La", "2i", 0.1602, 0.0661, 0.7625], ["La", "2i", 0.372, 0.1631, 0.2365], ["Os", "1a", 0, 0, 0], ["Cl", "2i", 0.1533, 0.4099, 0.9119], ["Cl", "2i", 0.1665, 0.7086, 0.5796], ["Cl", "2i", 0.2379, 0.0197, 0.4375], ["Cl", "2i", 0.4493, 0.5247, 0.3321], ["Cl", "2i", 0.4315, 0.8276, 0.0299]], "relaxed_in": "r²SCAN+rVV10", "starting_structure": "a guess, made by putting other elements into another crystal's structure, and relaxing or resizing it with learned potentials"}, "ground_state": {"method": "r²SCAN+rVV10", "program": "dft", "energy_above_hull_meV_per_atom": 29, "magnetic_order": "none"}, "notes_on_the_results": {"notes": ["Without the coupling, neither edge is a threefold level that lies clear of the other bands, so no split-off energy is given.", "The remaining notes are on the crystal's structure and ground state.", "The crystal's relaxation moved far from the starting structure.", "Started from a learned potential's guess instead, DFT relaxes the crystal into another form, with space group P-1 and 29.43 Å³ per atom, which is 14 meV per atom lower, and which the energy above the hull doesn't count.", "In r²SCAN+rVV10, a gap as narrow as this crystal's is often half the real one, or less."]}, "run_times": {"this_property": ["r²SCAN single point (17 atoms, 3×3×3 k-mesh): 31 s on 4 vCPUs (Intel Xeon).", "r²SCAN single point (17 atoms, 80 k-points): 22 s on 16 vCPUs (Intel Xeon).", "r²SCAN single point with band energies, 3 runs (17 atoms, 60 k-points): from 8 s (bands at 15 k-points) to 43 s (bands at 162 k-points) on 16 vCPUs, summing to 65 s.", "r²SCAN+SOC single point with band energies (17 atoms, 36 k-points, with a search for the band edges over many further k-points): 22 s on 16 vCPUs (AMD EPYC).", "Together these used 31 vCPU-minutes."]}}